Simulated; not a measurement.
{"formula": "K3GaF6", "space_group": "P2_1/c", "property": "refractive index and optical absorption", "method": {"name": "r²SCAN by independent particles, moved to HSE06's gap, without excitons, local fields, phonons or spin–orbit coupling", "program": "dft", "known_error": "In our tests on 54 crystals with direct gaps over 1.2 eV, it missed the refractive index measured below the gap by 3% on average, while Abbe numbers were about a quarter too high, and absorption near the edge was often only half the measured."}, "notes": ["The onsets rest on HSE06's gap, which is too narrow in such halides, and leave out excitons, which lower a real edge and so take back part of that error. In our tests on five, that gap lay from 1.5 eV under the measured edge of absorption to 0.3 above it.", "The remaining notes are on the crystal's structure and ground state.", "The gap of a halide in r²SCAN is typically 25 to 35% too narrow, by our tests."], "structure": {"cell": {"a": 6.03, "b": 6.216, "c": 10.513, "beta": 125.17}, "sites": [["K", "2a", 0, 0, 0], ["K", "4e", 0.2363, 0.0477, 0.7494], ["Ga", "2d", 0.5, 0, 0.5], ["F", "4e", 0.2064, 0.1715, 0.4613], ["F", "4e", 0.282, 0.7484, 0.4468], ["F", "4e", 0.375, 0.0344, 0.2892]], "relaxed_in": "r²SCAN", "starting_structure": "a calculated one from the Open Quantum Materials Database"}, "values": {"refractive_index_at_long_wavelengths": 1.4, "electronic_permittivity": 1.96, "refractive_index_at_589_nm": 1.4, "birefringence_at_long_wavelengths": 0.001, "birefringence_at_589_nm": 0.001, "abbe_number": 110, "onset_of_direct_absorption_at_1_per_μm_eV": 8.89, "onset_above_band_gap_eV": 0.38, "onset_of_direct_absorption_at_10_per_μm_eV": 9.28, "direct_absorption_at_589_nm_per_μm": 0, "efficiency_of_an_ideal_solar_cell_0.5_μm_thick_by_direct_absorption_percent": 0.0}, "ground_state": {"method": "r²SCAN", "program": "dft", "energy_above_hull_meV_per_atom": 0, "magnetic_order": "none"}, "notes_on_the_results": {"notes": ["Every transition is moved up by 1.41 eV, which makes the least direct gap 8.57 eV, as in HSE06. The band gap in HSE06 is 8.50 eV, and without phonons nothing is absorbed between the two.", "The transition across r²SCAN's least direct gap, at Γ, is forbidden or nearly so: its Kane energy 2|p|²/m is under 0.01 eV. The first transition at that point whose mean Kane energy is 1 eV or more lies 0.33 eV higher.", "Direct absorption that is under 1 per μm, but can still matter in a thick piece, begins at the least direct gap of 8.57 eV.", "The polarisations' onsets lie close together: their spread, from where one reaches 1 per μm to where all do, is 0.02 eV.", "Up to 16 eV, the mean ε₂, smoothed by 0.1 eV, has peaks of 1.2 at 11.0 eV, 2.0 at 12.9 eV and 1.2 at 14.8 eV."]}, "run_times": {"this_property": ["HSE06 single point with band energies (20 atoms, 18 k-points, bands at 6 k-points): 14 s on 16 vCPUs (AMD EPYC).", "r²SCAN single point with independent-particle optics (20 atoms, 60 k-points, 158 bands, k·p interpolation between the k-points): 64 s on 4 vCPUs (AMD EPYC).", "r²SCAN single point with independent-particle optics (20 atoms, 60 k-points, 1 k-point for the optics, 49 empty bands): 26 s on 4 vCPUs (AMD EPYC).", "Together these used 9.7 vCPU-minutes."]}}